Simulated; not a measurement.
{"formula": "LiO2", "space_group": "Pnnm", "property": "surface energy and band edges", "of": {"face": "(0 1 0)", "termination": "O, with Li at 0.44 Å beneath it as cut"}, "method": {"name": "r²SCAN on a slab, with HSE06 for the band edges that are marked so", "program": "dft", "known_error": "Magnets with a gap are untested, and on ten faces of other crystals ionisation energies were on average 0.8 eV too low in r²SCAN and 0.4 eV off in HSE06, and up to 1.7 and 1.1 too low."}, "notes": ["The slab was started in the crystal's magnetic order, and no other was tried at the face.", "The band edges are the crystal's own, and leave out the face's states in the gap.", "The cut breaks 18.0 Li–O (2.04 Å) bonds per nm², for the two new faces together.", "The slab's atoms weren't shaken in DFT, so any distortion that orders the orbitals at the face may have been missed. In our tests with a U on six faces whose ions have a choice of orbitals, shaking lowered two surface energies, by 12 and 23%.", "The slab is bare and stoichiometric. A learned potential (PET-OMat) chose its cut and starting positions, from which r²SCAN relaxed it, with its middle held. A reconstruction may have been missed.", "The remaining notes are on the crystal's structure and ground state.", "r²SCAN can choose the wrong magnetic order, or give one to a crystal that really has none."], "caution": "The crystal's structure or ground state is in some doubt; see the notes after the results.", "values": {"surface_energy_J_per_m2": 0.53, "ionisation_energy_eV": 5.63, "electron_affinity_eV": 5.24, "ionisation_energy_hse06_eV": 6.74, "electron_affinity_hse06_eV": 4.49, "gap_at_face_eV": 0.23, "filled_surface_states_above_valence_top_eV": 0.16, "tensile_surface_stress_averaged_over_directions_N_per_m": 0.9, "outer_atoms_move_out_from_slab_middle_A": {"O": 0.02}}, "structure": {"cell": {"a": 4.052, "b": 4.835, "c": 2.741}, "sites": [["Li", "2a", 0, 0, 0], ["O", "4g", 0.1218, 0.4087, 0]], "relaxed_in": "r²SCAN", "starting_structure": "a calculated one from the Alexandria database", "slab": {"atoms": 60, "thickness_A": 24.2, "surface_cell": {"a": 4.89, "b": 4.89, "gamma": 68.2}}}, "ground_state": {"method": "r²SCAN", "program": "dft", "energy_above_hull_meV_per_atom": 40, "magnetic_order": "antiferromagnetic"}, "notes_on_the_results": {"notes": ["The remaining notes are on the crystal's structure and ground state.", "In r²SCAN, a gap as narrow as this crystal's is often half the real one, or less."]}, "run_times": {"this_property": ["The learned potential PET-OMat, first guess at the structure, which DFT may not use (12 atoms): 13 s on 4 vCPUs (AMD EPYC).", "The learned potential PET-OMat, screening and relaxations of candidate slabs, 3 runs (at most 96 atoms): from 90 s (1 face) to 5.3 min (12 faces) on 16 vCPUs (AMD EPYC), summing to 9.1 min.", "r²SCAN relaxation in a fixed cell (36 atoms, 25 k-points, spin-polarised, cell with vacuum, 7 steps): 81 s on 4 vCPUs (Intel Xeon 6975P-C).", "r²SCAN single point (36 atoms, 36 k-points, spin-polarised, cell with vacuum): 34 s on 16 vCPUs (AMD EPYC).", "r²SCAN single point (12 atoms, 288 k-points, spin-polarised): 8 s on 4 vCPUs (Intel Xeon 6975P-C).", "r²SCAN relaxation in a fixed cell, 6 runs (spin-polarised, cell with vacuum): from 42 s (60 atoms, 25 k-points, 2 steps) to 97 s (72 atoms, 15 k-points, 4 steps) on 16 vCPUs (Intel Xeon), summing to 6.8 min.", "r²SCAN relaxation in a fixed cell (36 atoms, 25 k-points, spin-polarised, cell with vacuum, 6 steps): 1.7 min on 4 vCPUs (Intel Xeon 6975P-C).", "r²SCAN single point, 11 runs (spin-polarised): from 5 s (12 atoms, 312 k-points) to 70 s (72 atoms, 24 k-points, cell with vacuum) on 16 vCPUs, summing to 6.8 min.", "r²SCAN single point, 2 runs (spin-polarised): 22 s (12 atoms, 252 k-points) and 71 s (36 atoms, 36 k-points, cell with vacuum) on 4 vCPUs.", "r²SCAN single point with band energies, 4 runs (spin-polarised, cell with vacuum): from 85 s (60 atoms, 36 k-points, bands at 28 k-points) to 2.2 min (72 atoms, 24 k-points, bands at 29 k-points) on 16 vCPUs (Intel Xeon), summing to 7.7 min.", "r²SCAN single point with band energies, 2 runs (12 atoms, bands at 1 k-point, spin-polarised): 8 s (72 k-points) and 12 s (180 k-points) on 4 vCPUs (Intel Xeon).", "HSE06 single point, 5 runs (spin-polarised): from 11 s (12 atoms, 72 k-points) to 3.0 min (48 atoms, 8 k-points, cell with vacuum) on 16 vCPUs (Intel Xeon), summing to 10 min.", "Together these used 11 vCPU-hours.", "These runs were for 4 cuts of its faces together."]}}